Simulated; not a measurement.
{"formula": "Ag3Bi3MnSe8", "space_group": "R-3m", "property": "electric field gradients and quadrupole couplings", "method": {"name": "r²SCAN+rVV10", "program": "dft", "known_error": "In our tests on 74 crystals, none a known magnet or with a U, 83 quadrupole couplings lay typically 10% from the measured ones, but small ones can be far off, and in four salts with nearly degenerate d orbitals Fe's Mössbauer splittings were mostly 1.6 to 3 times too large."}, "notes": ["The gradients are for atoms at rest. Vzz is the tensor's principal value of largest size. A coupling is the size of eQVzz/h, for the isotope's tabulated quadrupole moment Q (Stone, IAEA, INDC(NDS)-0833, 2021, and for Bi arXiv:2503.19488). A site's number counts its element's sites in the structure's order. The gradients are calculated with harder PAW data than usual, which can change the gradients at elements other than Bi by about a tenth.", "Spin–orbit coupling is left out, which can move the gradients at and beside Bi. In our tests it moved some heavy elements' by next to nothing, and Bi's in Bi₂Se₃ by over half.", "The gradients are those of the magnetic state, whose order, uneven filling of the orbitals or slight distortion can give a site a gradient or an asymmetry that the structure's symmetry forbids. Where it makes a site's atoms differ, the largest is given. An NQR line leaves out the hyperfine field of that order, which would split it.", "The remaining notes are on the crystal's structure and ground state.", "Without a U, r²SCAN+rVV10 can turn an insulating sulfide or selenide with moments into a metal, as r²SCAN did GaV₄S₈ in our tests, though most such metals had no gap in HSE06 either.", "r²SCAN+rVV10 can give a metal moments that are too large, or that the real one lacks, and can choose the wrong order."], "caution": "Some of these results are doubtful; see the notes after them.", "structure": {"cell": {"a": 8.136, "c": 19.504}, "sites": [["Ag", "9d", 0.5, 0, 0.5], ["Bi", "9e", 0.5, 0, 0], ["Mn", "3a", 0, 0, 0], ["Se", "6c", 0, 0, 0.2449], ["Se", "18h", 0.1486, 0.8514, 0.0799]], "relaxed_in": "r²SCAN+rVV10", "starting_structure": "a calculated one from the Alexandria database"}, "values": {"sites": {"Ag": {"Vzz_1e21_V_per_m2": -0.95, "asymmetry": 0.36}, "Bi": {"Vzz_1e21_V_per_m2": 3.36, "asymmetry": 0.06, "Vzz_axis": "at 28° to its shortest bond (to Se)", "isotope": "209Bi", "quadrupole_coupling_size_MHz": 34.3, "highest_NQR_line_MHz": 5.71}, "Mn": {"Vzz_1e21_V_per_m2": -0.38, "asymmetry": 0.0, "isotope": "55Mn", "quadrupole_coupling_size_MHz": 3.04, "highest_NQR_line_MHz": 0.911}, "Se1": {"Vzz_1e21_V_per_m2": 1.2, "asymmetry": 0.0}, "Se2": {"Vzz_1e21_V_per_m2": -5.37, "asymmetry": 0.37}}}, "ground_state": {"method": "r²SCAN+rVV10", "program": "dft", "energy_above_hull_meV_per_atom": 45, "magnetic_order": "ferromagnetic"}, "notes_on_the_results": {"notes": ["Among the atoms of Bi, Vzz lies along 3 different directions.", "By Löwdin's projections, Bi's p orbital along the axis of Vzz holds 0.77 electrons, and the two across it 0.79 each on average. These counts move charge from anions to cations, so they compare only between sites with like neighbours, and to about 0.03 electron. In our tests an imbalance of under 0.2 electron followed the gradient poorly.", "At Ag, Mn, Se1 and Se2, a coarser mesh of k-points may change the gradient by up to a quarter, or by 0.04 × 10²¹ V/m² where it is small.", "The remaining notes are on the crystal's structure and ground state.", "The ground state's Fermi level lies about 0.5 eV below a gap of about 0.4 eV, with 2 holes between them for every 15 atoms."]}, "run_times": {"this_property": ["r²SCAN+rVV10 single point with electric field gradients, 2 runs (15 atoms, spin-polarised, 800 eV cutoff): 2.4 min (6×6×6 k-mesh) and 4.5 min (8×8×8 k-mesh) on 16 vCPUs (AMD EPYC).", "r²SCAN+rVV10 single point (15 atoms, 6×6×6 k-mesh, spin-polarised): 78 s on 16 vCPUs (AMD EPYC).", "Together these used 2.2 vCPU-hours."]}}